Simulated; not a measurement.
{"property": "formation energy and charge levels of a defect in a 2D semiconductor or insulator", "host": "monolayer PdSe₂ (pentagonal)", "formula": "PdSe2", "defect": "C on a site of Se", "symbol": "C_Se", "series": ["Atoms on a site of Se, in monolayer PdSe₂, with what is put in changing", "Monolayers with C on the site of an anion, with the host changing"], "method": "Plane-wave PAW DFT in our DFT code, on a free-standing monolayer that repeats only in its plane, with no symmetry and no vibrations. r²SCAN+rVV10 made 65 rough relaxations in a cell of 48 sites at one k-point, from different sites, remade bonds, random moves and net spins, and from the lowest neutral shapes among 120 relaxations in the learned potential PET-MAD and in another. r²SCAN+rVV10 relaxed the lowest few at each charge in the main cell of 72 sites at Γ, and HSE06, which has no dispersion here, relaxed the lowest few of those, and each charge's shape at the next. r²SCAN+rVV10 also tried HSE06's lowest. rev-vdW-DF2 relaxed only r²SCAN+rVV10's lowest, or failing that HSE06's. Each of these three functionals has its own lattice, which is held. Forces were brought under 0.025 eV/Å. The charges from −2 to +2 were tried. The screened hybrid is a single point on HSE06's structure. It is r²SCAN with a share of exact exchange that follows the sheet's calculated screening, from 7% at short range to 100% at long range. Spin–orbit coupling is only in the values that name it, which are single points with any moment along the normal. Each listed charge's lowest state in the main cell was tested by our DFT code's search for lower electronic states. A charged cell is corrected to a lone defect by our own form of the dielectric-slab correction (after Komsa and others, Phys. Rev. X 4, 031044), with r²SCAN+rVV10's static polarisabilities and the far atoms' potentials.", "lab_check_and_known_error": "This kind missed its lab check for levels, sites and ionisation energies, and passed it for the type of doping. The levels were measured by tunnelling in Mo and W dichalcogenides on substrates, while these sheets are free, and are themselves uncertain by 0.1 to 0.35 eV. With spin–orbit shifts added, HSE06's one-electron levels missed 21 measured depths by 0.30 eV on average (14% of the gap, against a mark of 10%), mostly by being shallower, and ordered 87% of clearly different pairs rightly. Its charge transition levels missed 12 by 0.29 eV (15%), the screened hybrid's by 0.27 (14%), and both ordered only 55% rightly. HSE06 had the measured type of doping in 24 of 26 cases, and the site, shape or spin in 10 of 14, some of them measured on thicker crystals, and two hosts' ionisation energies missed by 3% on average. Before doubtful measurements were set aside those were 25 of 29, 10 of 15 and, for three hosts, 6%. No formation energy was checked against a measurement. In r²SCAN+rVV10, and mostly in Mo and W dichalcogenides, a cell about twice as large moved formation energies and levels by 0.02 eV on average (under 1% of the mean energy or gap), though a shallow carrier's can move by 0.2. In that functional VASP repeated 49 formation energies to 0.02 eV on average (0.7% of their mean size), and 99 levels to under 0.01 eV (0.3% of the gap). In 59 cases from across this kind, a search with three times the starts found an HSE06 state that was over 0.1 eV lower (4% of a typical gap) at 10 of 195 charges, by up to 0.85 eV, though at none in a Mo or W dichalcogenide.", "definitions": "A defect counts as named while its guests stay near their sites and no other atom leaves its own by most of a bond. Other defects of the same atoms, such as swaps, weren't searched in full. Charge transition levels are thermodynamic, between the lowest shapes and spins found at each charge, and include the weakly screened energy of charging a sheet in vacuum. Of the band gaps, only the screened hybrid's and G₀W₀'s have that energy too, so a level just beyond another method's edge (a negative depth) can be inside a free sheet's gap. The screened hybrid's depths can be a few tenths of an eV too large, as its gap is mostly wider than G₀W₀'s and lacks spin–orbit coupling. A substrate or a dielectric would narrow the gap, and make donors and acceptors shallower. A carrier spreads over the cell if its mean weight on the outer half of the atoms is over 60% of that on all. A charge that is only such a carrier isn't counted, and a method that doesn't hold a charge has no value for its levels. A defect that is positive at mid-gap acts as a donor, and one that is negative as an acceptor, while a neutral one may still be a deep trap. There two charges are given where a level lies within 0.1 eV, and a neutral defect's spread carrier counts as given up. The screening length is 2π times the in-plane polarisability. One-electron levels are Kohn–Sham eigenvalues above that method's valence band, aligned by the far atoms with no charge correction. They're among the ten bands on either side of the last filled one, less those that spread over the cell. Without spin or spin–orbit coupling each holds two electrons. HSE06's solid reservoirs have r²SCAN+rVV10's cells, which are scaled to its own minimum unless they hold layers, chains or molecules. In a limit that is rich in one of the host's elements, the monolayer sets the other's, and no further compound is considered. A method in which the monolayer is unstable against its elements has no such limits. Heights count from the bent sheet, and nearest atoms are in Å from the defect's middle, with z along the normal. Moments are Hirshfeld's. A small v is a vacancy.", "notes": ["HSE06 suits metals poorly, so its formation energies that rest on metallic Pd are less sure, though the levels don't rest on that. In HSE06, r²SCAN+rVV10 and rev-vdW-DF2 that metal has a cohesion of about 3.0, 4.4 and 4.0 eV an atom.", "At the charge +2, r²SCAN+rVV10 didn't hold a further hole at the defect.", "At the charge +1, r²SCAN+rVV10 didn't hold a further hole at the defect.", "In HSE06 the level to the charge -2 lies well inside the conduction band, and isn't listed.", "In HSE06 the charge -1 is stable over less than 0.15 eV, which is within the method's error."], "host_values": {"lattice_constants_Å": {"HSE06": [5.681, 5.846], "r²SCAN+rVV10": [5.642, 5.846], "rev-vdW-DF2": [5.678, 5.882]}, "bonds_in_HSE06_Å": {"Se–Se": [2.37], "Pd–Se": [2.43, 2.44]}, "band_gap_eV": {"HSE06": 2.21, "screened hybrid": 2.8, "r²SCAN+rVV10": 1.61, "rev-vdW-DF2": 1.39, "r²SCAN+rVV10 with spin–orbit coupling": 1.6, "G₀W₀ from r²SCAN, on HSE06's structure": 2.54}, "valence_band_from_the_vacuum_eV": {"HSE06": -5.97, "screened hybrid": -6.3, "r²SCAN+rVV10": -5.61, "rev-vdW-DF2": -5.6, "r²SCAN+rVV10 with spin–orbit coupling": -5.61}, "static_screening_length_in_r²SCAN+rVV10_Å": 28.5, "formation_energy_eV_per_formula_unit": {"HSE06": -1.3, "r²SCAN+rVV10": -0.51, "rev-vdW-DF2": -0.38}}, "formation_energy_when_neutral_eV": {"from graphite and solid Se (P3_121)": {"HSE06": 3.52, "r²SCAN+rVV10": 3.24, "rev-vdW-DF2": 3.07}, "on the two limits": "They are lower bounds, since a guest's own compounds with the host's elements may form first, which can raise them by several eV.", "Se-rich, with C from graphite": {"HSE06": 3.52, "r²SCAN+rVV10": 3.24, "rev-vdW-DF2": 3.07}, "Pd-rich, with C from graphite": {"HSE06": 2.87, "r²SCAN+rVV10": 2.99, "rev-vdW-DF2": 2.88}}, "charge_with_the_Fermi_level_at_mid_gap": {"HSE06": "0", "screened hybrid": "0", "r²SCAN+rVV10": "0", "rev-vdW-DF2": "0"}, "charges_stable_within_the_gap": {"HSE06": [0, -1], "screened hybrid": [0, -1]}, "charge_transition_levels": [{"transition": "(0/-1)", "from_the_vacuum_eV": {"HSE06": -3.79, "screened hybrid": -3.88, "r²SCAN+rVV10": -3.88, "rev-vdW-DF2": -4.0, "r²SCAN+rVV10 with spin–orbit coupling": -3.88}, "above_the_valence_band_eV": {"HSE06": 2.19, "screened hybrid": 2.42, "r²SCAN+rVV10": 1.73, "rev-vdW-DF2": 1.6, "r²SCAN+rVV10 with spin–orbit coupling": 1.73}, "below_the_conduction_band_eV": {"HSE06": 0.02, "screened hybrid": 0.39, "r²SCAN+rVV10": -0.12, "rev-vdW-DF2": -0.21, "r²SCAN+rVV10 with spin–orbit coupling": -0.12}}], "agreement_of_the_methods": "HSE06, r²SCAN+rVV10 and rev-vdW-DF2 agree on the sign of the formation energy from the elements, and span 0.45 eV, or 13% of the largest. HSE06, screened hybrid, r²SCAN+rVV10 and rev-vdW-DF2 agree on its charge at mid-gap. From the vacuum, the 4 functionals' (0/-1) levels span 0.21 eV, or 9% of HSE06's gap.", "states": [{"charge": 0, "method": "HSE06", "net_spin_μB": 0, "structure": "One C lies 0.84 Å inwards and 0.16 Å sideways from a site of Se, with 1 Se at 1.83 Å and 2 Pd at 2.04 Å. Around a taken site of Se, Pd–Se has closed from 3.74 to 3.29 Å. The sheet bends by 0.2 Å across the cell.", "Bader_charges_e": ["C -0.45"], "one_electron_levels_in_the_gap_eV": {"HSE06": ["2.03: empty, 50% on Se, 42% on Pd, 8% on C", "2.14: empty, 51% on Se, 40% on Pd, 9% on C"], "r²SCAN+rVV10 with spin–orbit coupling": ["1.41 (×2): empty", "1.54 (×2): empty"]}, "nearest_atoms": ["C 0.00 0.00 -0.07", "Se -1.27 1.31 -0.18", "Pd 1.91 0.70 -0.20", "Pd -0.68 -1.92 -0.12", "Se 1.49 -2.74 0.63", "Se 2.70 -1.48 -0.95", "Se 1.48 2.90 0.79", "Se -2.98 -1.41 -0.79", "Pd -3.59 0.73 0.10", "Pd -0.71 3.65 0.13"]}, {"charge": -1, "method": "HSE06", "net_spin_μB": 1, "structure": "One C lies 0.85 Å inwards and 0.13 Å sideways from a site of Se, with 1 Se at 1.90 Å and 2 Pd at 2.04 Å. The sheet bends by 0.2 Å across the cell.", "largest_moments_μB": ["C 0.48", "Pd 0.10", "Pd 0.06", "Pd 0.05"], "Bader_charges_e": ["C -0.51"], "one_electron_levels_in_the_gap_eV": {"HSE06": ["0.09: up, filled, 71% on Se, 28% on Pd", "0.15: up, filled, 63% on Se, 27% on Pd, 10% on C", "1.48: up, filled, 35% on Se, 33% on C, 32% on Pd", "0.10: down, filled, 72% on Se, 28% on Pd", "0.21: down, filled, 60% on Se, 28% on Pd, 12% on C"], "r²SCAN+rVV10 with spin–orbit coupling": ["0.06 (×2): filled", "0.10 (×2): filled", "1.26: filled"]}, "charge_correction_eV": 0.66, "nearest_atoms": ["C 0.00 0.00 -0.26", "Se -1.24 1.32 -0.82", "Pd 1.92 0.68 -0.33", "Pd -0.66 -1.94 -0.23", "Se 1.40 2.81 0.67", "Se 2.73 -1.51 -1.04", "Se 1.51 -2.74 0.54", "Se -2.93 -1.43 -0.94", "Pd -3.52 0.74 -0.11", "Pd -0.73 3.61 -0.08"]}], "lowest_neutral_shapes_of_the_search": [{"method": "r²SCAN+rVV10, roughly, in the small cell", "above_the_lowest_eV": 0.0, "net_spin_μB": 0, "structure": "One C lies 0.86 Å inwards and 0.18 Å sideways from a site of Se, with 1 Se at 1.85 Å and 2 Pd at 2.02 Å. Around a taken site of Se, Pd–Se has closed from 3.75 to 3.29 Å. The sheet bends by 0.2 Å across the cell."}, {"method": "r²SCAN+rVV10, roughly, in the small cell", "above_the_lowest_eV": 1.24, "net_spin_μB": 0, "structure": "One Se lies 0.32 Å beyond the sheet's outer plane of atoms, with 1 C at 1.91 Å and 2 Pd at 2.44 and 2.54 Å. One C lies 0.74 Å inwards and 0.48 Å sideways from a site of Se, with 2 Se at 1.91 Å and 1 Pd at 2.00 Å. From it, that site's other neighbours are 1 Pd at 3.29 Å. A site of Se is empty, and around it Pd–Pd is 3.92 Å, against 4.06 Å in the perfect sheet and Pd–Se is 2.61 and 3.81 Å, against 3.58 and 3.75 Å in the perfect sheet. Those two sites are 3.33 Å apart, in one plane of atoms. Of the host's atoms, these have drawn together: Pd–Se from 3.75 to 2.61 Å. The sheet bends by 0.4 Å across the cell."}, {"method": "r²SCAN+rVV10, roughly, in the small cell", "above_the_lowest_eV": 2.0, "net_spin_μB": 0, "structure": "One Se lies 0.59 Å beyond the sheet's outer plane of atoms, with 1 C at 1.91 Å and 2 Pd at 2.46 and 2.54 Å. One C lies 0.56 Å inwards and 0.27 Å sideways from a site of Se, with 2 Se at 1.91 and 1.95 Å and 2 Pd at 2.11 and 2.13 Å. Around a taken site of Se, Pd–Pd has closed from 4.06 to 3.23 Å. A site of Se is empty, and around it Pd–Pd is 4.09 Å, against 4.06 Å in the perfect sheet and Pd–Se is 3.46 and 4.00 Å, against 3.58 and 3.75 Å in the perfect sheet. Those two sites are 3.33 Å apart, in one plane of atoms. The sheet bends by 0.4 Å across the cell."}], "run_times": ["r²SCAN+rVV10 single point in our DFT code (48 atoms): 26 s on 4 vCPUs (AMD EPYC).", "r²SCAN+rVV10 rough relaxations of the search, up to eight in turn, in our DFT code, 14 runs (48 atoms): 62 to 919 s each on 4 vCPUs (AMD EPYC, Intel Xeon).", "relaxations with a learned potential, and not DFT (48 atoms): 8 s on one shared H100.", "relaxations with the learned potential PET-MAD, and not DFT (48 atoms): 98 s on 16 vCPUs (AMD EPYC).", "r²SCAN+rVV10 single point in our DFT code, 5 runs (72 atoms): 30 to 130 s each on 16 vCPUs (AMD EPYC, Intel Xeon).", "r²SCAN+rVV10 relaxation in our DFT code, 6 runs (72 atoms): 75 to 200 s each on 16 vCPUs (AMD EPYC, Intel Xeon).", "HSE06 single point in our DFT code (72 atoms): 16 s on one H200.", "HSE06 relaxation in our DFT code, 2 runs (72 atoms): 16 to 19 s each on one H200.", "HSE06 relaxation in our DFT code (72 atoms): 190 s on 16 vCPUs (AMD EPYC).", "HSE06 search for a lower electronic state in our DFT code, 2 runs (72 atoms): 25 to 38 s each on one H200.", "r²SCAN+rVV10 search for a lower electronic state in our DFT code, 3 runs (72 atoms): 227 to 694 s each on 16 vCPUs (Intel Xeon).", "screened hybrid single point in our DFT code (72 atoms): 26 s on one H200.", "screened hybrid single point with a search for a lower electronic state in our DFT code, 2 runs (72 atoms): 34 to 72 s each on one H200.", "rev-vdW-DF2 single point in our DFT code (72 atoms): 23 s on 16 vCPUs (AMD EPYC).", "rev-vdW-DF2 relaxation with a search for a lower electronic state in our DFT code, 3 runs (72 atoms): 79 to 167 s each on 16 vCPUs (AMD EPYC, Intel Xeon).", "r²SCAN+rVV10 spin–orbit single point in our DFT code (72 atoms): 11 s on one H200.", "r²SCAN+rVV10 spin–orbit single point with a search for a lower electronic state in our DFT code, 2 runs (72 atoms): 16 to 32 s each on one H200.", "HSE06 search for a lower electronic state in our DFT code (72 atoms): 2,757 s on 32 vCPUs (Intel Xeon).", "screened hybrid single point with a search for a lower electronic state in our DFT code (72 atoms): 48 s on one H100.", "r²SCAN+rVV10 spin–orbit single point with a search for a lower electronic state in our DFT code (72 atoms): 20 s on one H100."]}